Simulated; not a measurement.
{"formula": "FeNi6As", "space_group": "P4/mmm", "property": "electric field gradients and quadrupole couplings", "method": {"name": "r²SCAN", "program": "our DFT code", "known_error": "In our tests on 74 crystals, none a known magnet or with a U, 83 quadrupole couplings lay typically 10% from the measured ones, but small ones can be far off, and in four salts with nearly degenerate d orbitals Fe's Mössbauer splittings were mostly 1.6 to 3 times too large."}, "notes": ["The gradients are for atoms at rest. Vzz is the tensor's principal value of largest size. A coupling is the size of eQVzz/h, for the isotope's tabulated quadrupole moment Q (Stone, IAEA, INDC(NDS)-0833, 2021). A site's number counts its element's sites in the structure's order.", "The gradients are those of the magnetic state, whose order, uneven filling of the orbitals or slight distortion can give a site a gradient or an asymmetry that the structure's symmetry forbids. Where it makes a site's atoms differ, the largest is given. An NQR line leaves out the hyperfine field of that order, which would split it.", "The remaining notes are on the crystal's structure and ground state.", "r²SCAN puts the magnetic metals Cr, Fe and Co too low in energy beside many of their compounds, so one that has been made can seem unstable, most of all where that element is among its competing phases.", "r²SCAN can give a metal moments that are too large, or that the real one lacks, and can choose the wrong order."], "caution": "Some of these results are doubtful; see the notes after them.", "structure": {"cell": {"a": 3.529, "c": 7.114}, "sites": [["Fe", "1a", 0, 0, 0], ["Ni", "1c", 0.5, 0.5, 0], ["Ni", "1d", 0.5, 0.5, 0.5], ["Ni", "4i", 0, 0.5, 0.2448], ["As", "1b", 0, 0, 0.5]], "relaxed_in": "r²SCAN", "starting_structure": "a calculated one from the Alexandria database"}, "values": {"sites": {"Fe": {"Vzz_1e21_V_per_m2": 1.05, "asymmetry": 0.0}, "Ni1": {"Vzz_1e21_V_per_m2": 0.09, "asymmetry": 0.0, "isotope": "61Ni", "quadrupole_coupling_size_MHz": 0.35, "highest_NQR_line_MHz": 0.175}, "Ni2": {"Vzz_1e21_V_per_m2": -4.16, "asymmetry": 0.0, "isotope": "61Ni", "quadrupole_coupling_size_MHz": 16.3, "highest_NQR_line_MHz": 8.15}, "Ni3": {"Vzz_1e21_V_per_m2": -2.25, "asymmetry": 0.51, "isotope": "61Ni", "quadrupole_coupling_size_MHz": 8.83, "highest_NQR_line_MHz": 4.6}, "As": {"Vzz_1e21_V_per_m2": 3.29, "asymmetry": 0.0, "Vzz_axis": "along c", "isotope": "75As", "quadrupole_coupling_size_MHz": 24.8, "highest_NQR_line_MHz": 12.4}}}, "ground_state": {"method": "r²SCAN", "program": "our DFT code", "energy_above_hull_meV_per_atom": 40, "magnetic_order": "ferromagnetic", "kind_of_order_is_decided_in_this_method": false}, "notes_on_the_results": {"notes": ["By Löwdin's projections, As's p orbital along the axis of Vzz holds 1.28 electrons, and the two across it 1.30 each on average. These counts move charge from anions to cations, so they compare only between sites with like neighbours, and to about 0.03 electron. In our tests an imbalance of under 0.2 electron followed the gradient poorly.", "The gradient at Ni1, Ni2 and Ni3 is less sure than the known error says. In our repeats of gradients over 0.3 × 10²¹ V/m² that passed our other checks, our DFT code's and VASP's sizes differed by over a quarter at 17 of 48 sites of Ni and 12 of 44 of Ir, against 4% of all others.", "At Fe, Ni1, Ni2 and Ni3, a coarser mesh of k-points may change the gradient by up to a quarter, or by 0.04 × 10²¹ V/m² where it is small.", "The remaining notes are on the crystal's structure and ground state.", "The magnetic order is undecided, since the lowest states are too close to rank with confidence."]}, "run_times": {"this_property": ["Our DFT code, r²SCAN single point with electric field gradients, 2 runs (8 atoms, spin-polarised): 43 s (2,028 k-points) and 71 s (4,536 k-points) on 16 vCPUs (AMD EPYC).", "Our DFT code, r²SCAN single point (8 atoms, 968 k-points, spin-polarised): 2.8 min on 4 vCPUs (Intel Xeon).", "Together these used 42 vCPU-minutes."]}}